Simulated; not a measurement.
{"formula": "Cu2CoSnS4", "space_group": "I-42m", "property": "magnetic ordering temperature, exchange couplings and magnons", "method": {"name": "r²SCAN linear response, with a classical Monte Carlo", "program": "The DFT code and UppASD 6.0.2", "known_error": "On insulators it came within a fifth of the measured ordering temperature for 10 of 16 in our first test, but within a quarter for only 3 of 11 in a second, where it gave 0.5 to 5 times the measured one."}, "notes": ["These values belong to the calculated collinear order, which may well not be the real one, and another order would have others.", "The spins are turned slightly, with all the electrons free to relax, and the energy is mapped on E = −Σ J e·e over pairs of unit vectors, so a positive J favours parallel spins.", "The response is on a k-mesh of 98 points, with 172 empty bands and a smearing of 0.05 eV.", "The model leaves out anisotropy, which can hold a collinear order against a small gain.", "The Curie–Weiss temperature is much rougher than an ordering temperature, and can have the wrong sign where couplings compete.", "A coupling's neighbours are the number of such pairs that an atom of its first site has, on average.", "With the same couplings, quantum spins S would have mean-field and Curie–Weiss temperatures (S + 1)/S times as large as these classical ones.", "The values leave out spin–orbit coupling.", "The remaining notes are on the crystal's structure and ground state.", "r²SCAN can choose the wrong magnetic order, or give one to a crystal that really has none."], "caution": "Some of these results are doubtful; see the notes after them.", "values": {"neel_temperature_K": null, "mean_field_temperature_K": null, "curie_weiss_temperature_K": -124, "model_keeps_the_order": false, "magnon_bandwidth_meV": null, "mean_spins_with_what_they_induce_μB": {"Co": 2.92}, "chief_couplings": [{"pair": "Co–Co", "distance_Å": 5.38, "neighbours": 4, "spins": "half opposed", "J_meV": -1.47}, {"pair": "Co–Co", "distance_Å": 6.57, "neighbours": 8, "spins": "half opposed", "J_meV": -1.45}, {"pair": "Co–Co", "distance_Å": 7.61, "neighbours": 4, "spins": "opposed", "J_meV": -2.95}, {"pair": "Co–Co", "distance_Å": 10.05, "neighbours": 16, "spins": "half opposed", "J_meV": -0.3}]}, "structure": {"cell": {"a": 5.381, "c": 10.713}, "sites": [["Cu", "4d", 0, 0.5, 0.25], ["Co", "2a", 0, 0, 0], ["Sn", "2b", 0, 0, 0.5], ["S", "8i", 0.237, 0.237, 0.1315]], "relaxed_in": "r²SCAN", "starting_structure": "a measured one from the Crystallography Open Database"}, "ground_state": {"method": "r²SCAN", "program": "dft", "energy_above_hull_meV_per_atom": 0, "magnetic_order": "antiferromagnetic"}, "notes_on_the_results": {"notes": ["In this calculation it is an insulator.", "All of one atom's couplings add up to: Co +11.8 meV. In such a sum each counts as positive where it favours this order. The model fades them out between 7 and 14 Å, and each sum is of the faded ones, though the chief couplings are given whole. In the model, parallel spins lie 22 meV per spin above this order, with the structure held.", "Cooled in UppASD, the model ends in a spiral or canted state, 0.35 meV per spin below this order. That gain is 5.7% of the cooled state's energy. In that state the Co–Co pairs at 6.57 Å that are parallel in this order have a mean cosine of −0.14, and the Co–Co pairs at 6.57 Å that are opposed in this order have a mean cosine of −0.19.", "In a classical Monte Carlo (UppASD) the cooled state orders at 25 K, against 47 K in mean field. Since that state isn't the collinear order that was calculated, neither of its temperatures is given as a value. Couplings from small turns may not hold so far from the calculated order, so they suggest only that turning some spins would lower it.", "The remaining notes are on the crystal's structure and ground state.", "Without a U, the gap in r²SCAN of a compound with moments on an open d shell can be several times too narrow."]}, "run_times": {"this_property": ["r²SCAN single point (16 atoms, 64 k-points, spin-polarised, light settings): 20 s on 16 vCPUs (AMD EPYC).", "r²SCAN single point with exchange couplings (16 atoms, 98 k-points, spin-polarised): 3.6 min on 16 vCPUs (AMD EPYC).", "UppASD, classical Heisenberg Monte Carlo temperature scan with the model's ground state (2 spins and 70 couplings per cell, supercells of some thousands of spins): 2.1 min on 16 vCPUs (AMD EPYC).", "Together these used 97 vCPU-minutes."]}}